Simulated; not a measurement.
{"formula": "Ra2EuBiO6", "space_group": "R-3", "property": "relaxed structure and formation energy", "method": {"name": "r²SCAN", "program": "dft", "known_error": "On oxides and halides in our tests, it missed measured formation enthalpies by 0.07 eV per atom and volumes by 1% on average."}, "notes": ["DFT took every step of the relaxation. No distortion of lower symmetry was looked for, except any that an order of spins or orbitals brings, so the crystal may be unstable against one.", "The hull is built from a list of measured and predicted phases of these elements, in the same method. Most of those were relaxed by a learned potential and then loosely by DFT, which in a few left the potential's cell as it was.", "Without spin–orbit coupling, which lowers free atoms of Tl, Pb, Bi and Po, the cohesive energy is too high.", "Nearly all the compounds of Ra from which the hull is built are copies of like elements' compounds, so a missing competing phase is likelier than usual.", "r²SCAN puts Eu's filled 4f levels too high, which narrows the gap of a compound of divalent Eu or closes it, and its volume can be 5% too small. It also binds trivalent Eu too weakly, by about 0.6 eV for each Eu atom beyond its usual error, in our test against measurement.", "Radium has no stable isotope, so this crystal is radioactive.", "Its gap is called direct or indirect in the zone of the magnetic cell, which is 4 times as large as the crystal's primitive cell and folds its bands.", "Beside the open 4f shell of trivalent Ce, Eu or Yb, the gap in r²SCAN usually opens at the 4f levels, and was 4 to 8 times too narrow in our tests on five oxides.", "r²SCAN can choose the wrong magnetic order, or give one to a crystal that really has none."], "caution": "Some of these results are doubtful; see the notes after them.", "structure": {"cell": {"a": 6.207, "c": 15.11}, "sites": [["Ra", "6c", 0, 0, 0.2502], ["Eu", "3a", 0, 0, 0], ["Bi", "3b", 0, 0, 0.5], ["O", "18f", 0.0132, 0.4874, 0.247]], "relaxed_in": "r²SCAN", "before_relaxation": {"source": "a guess, made by putting other elements into another crystal's structure, with its cell estimated from like compounds, by learned potentials and a fit to DFT's volumes", "space_group": "C2/m", "cell": {"a": 10.774, "b": 6.265, "c": 6.288, "beta": 125.48}, "sites": [["Ra", "4i", 0.2486, 0, 0.7445], ["Eu", "2a", 0, 0, 0], ["Bi", "2d", 0, 0.5, 0.5], ["O", "4i", 0.2598, 0, 0.1959], ["O", "8j", 0.0341, 0.2577, 0.2945]]}}, "values": {"formation_energy_eV_per_atom": -2.421, "energy_above_hull_meV_per_atom": 0, "cohesive_energy_eV_per_atom": 4.86, "band_gap_eV": 0.38, "gap_is_direct": true, "least_direct_gap_eV": 0.38, "density_g_per_cm3": 8.98, "volume_Å3_per_atom": 16.8, "magnetic_order": "antiferromagnetic", "kind_of_order_is_decided_in_this_method": false, "net_moment_μB_per_formula_unit": 0.0, "formation_energy_with_spin_orbit_eV_per_atom": -2.379, "band_gap_with_spin_orbit_eV": 0.37, "dimensions_of_bonding": 3, "is_polar": false, "nearest_neighbours_Å": {"Bi–O": 2.11, "Eu–O": 2.28, "Ra–O": 2.99}, "neighbours": {"Ra": "12 O at 2.99 to 3.22 Å [RaO₁₂ cuboctahedron]", "Eu": "6 O at 2.28 Å [EuO₆ octahedron]", "Bi": "6 O at 2.11 Å [BiO₆ octahedron]", "O": "1 Bi at 2.11 Å, 1 Eu at 2.28 Å and 4 Ra at 2.99 to 3.22 Å"}, "shortest_distances_of_other_pairs_Å": {"Ra–Bi": 3.78, "Ra–Eu": 3.78}, "lowest_mixture_of_other_formulas": [{"formula": "Ra8Bi4O17", "space_group": "Cm", "share_of_atoms": 0.483, "formation_energy_eV_per_atom": -2.089, "structure_is_by_analogy": true}, {"formula": "Eu2O3", "space_group": "Ia-3", "share_of_atoms": 0.25, "formation_energy_eV_per_atom": -3.137}, {"formula": "RaBiO3", "space_group": "C2/m", "share_of_atoms": 0.167, "formation_energy_eV_per_atom": -1.941, "structure_is_by_analogy": true}, {"formula": "RaO2", "space_group": "I4/mmm", "share_of_atoms": 0.1, "formation_energy_eV_per_atom": -1.966, "structure_is_by_analogy": true}], "energy_above_that_mixture_meV_per_atom": -107}, "notes_on_the_results": {"notes": ["The values with spin–orbit coupling rest on a further run, with no atom moved and the spins started at right angles to c. All the others leave it out. In our tests on four compounds of Pb, formation energies lay 0.12 eV per atom below measured enthalpies on average without the coupling, and 0.03 below with it.", "The crystal's relaxation began in space group C2/m with 10 atoms in the primitive cell, and didn't keep that symmetry, though it ended within 0.03 Å of some that it had lacked.", "Through its 12 O, Ra shares faces with 6 Ra, 4 Eu and 4 Bi, and corners with 12 Ra. Through its 6 O, Eu shares faces with 8 Ra, and corners with 6 Bi. Through its 6 O, Bi shares faces with 8 Ra, and corners with 6 Eu.", "The formation energy is relative to bcc Ra, distorted bcc Eu (antiferromagnetic in r²SCAN), rhombohedral Bi and O₂ molecules.", "Another structure of this formula, one built by analogy with a form of Ba₂NdBiO₆, in space group C2/m, is level with the crystal, and has nearly the same volume.", "Its Eu has a moment of about 6 μB, which marks it as trivalent, or nearly so. The real trivalent ion has no moment in its ground state, since its orbital moment, which is left out here, cancels its spin. r²SCAN also puts its one empty majority-spin 4f level at or just above the Fermi level, which closes any real gap or makes it far too narrow.", "The magnetic order is undecided, since the lowest states are too close to rank with confidence.", "The gap depends on the order: in r²SCAN and on the same k-points, another state, with a net moment of 6.0 μB per formula unit, has a gap that is 0.10 eV narrower.", "The starting and relaxed structures are both distorted forms of one more symmetric crystal, but about different axes of it. So the two cells' axes are turned against each other, and their lengths and sites can't be compared one by one. The given structure, and any values by direction, are those of one domain of that distortion. A mixture of domains, or warmth, could average the distortion out. The calculated state has this space group only to within 0.03 Å.", "Spin–orbit coupling changes the gap by at most a third, and on average narrows the direct gaps by under a third of the least one, so the bands are taken not to be inverted by it. Its band edges weren't searched for again with spin–orbit coupling, so its gap with that may be too wide."]}, "run_times": {"relaxation_and_ground_state": ["r²SCAN single point, 6 runs (10 atoms, spin-polarised): from 69 s (60 k-points) to 3.9 min (120 k-points, light settings) on 4 vCPUs (Intel Xeon), summing to 14 min.", "r²SCAN single point, 8 runs (spin-polarised): from 27 s (20 atoms, 60 k-points, light settings) to 6.0 min (40 atoms, 32 k-points, light settings) on 16 vCPUs (Intel Xeon), summing to 18 min.", "r²SCAN relaxation, 5 runs (spin-polarised): from 54 s (10 atoms, 5×5×5 k-mesh, 4 steps) to 26 min (40 atoms, 96 k-points, 2 steps) on 16 vCPUs (Intel Xeon), summing to 33 min.", "r²SCAN relaxation, 3 runs (spin-polarised): from 15 min (20 atoms, 192 k-points, 5 steps) to 50 min (40 atoms, 32 k-points, 20 steps) on 32 vCPUs (Intel Xeon), summing to 91 min.", "r²SCAN relaxation, with its SCF unconverged, 3 runs (spin-polarised): from 2.5 min (20 atoms, 60 k-points) to 9.2 min (40 atoms, 32 k-points) on 16 vCPUs (Intel Xeon), summing to 18 min.", "r²SCAN single point with band energies, 4 runs (40 atoms, spin-polarised): from 6.7 min (16 k-points, bands at 12 k-points) to 31 min (96 k-points, bands at 129 k-points) on 16 vCPUs (Intel Xeon), summing to 75 min.", "r²SCAN+SOC single point with band energies, with its SCF unconverged (40 atoms, 16 k-points, bands at 12 k-points): 1.8 h on 16 vCPUs (Intel Xeon).", "r²SCAN+SOC single point with band energies (40 atoms, 16 k-points, bands at 12 k-points): 71 min on 16 vCPUs (Intel Xeon).", "Together these used 137 vCPU-hours."]}}